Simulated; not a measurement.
{"formula": "CePt2AlSi", "space_group": "P4/nmm", "property": "relaxed structure and formation energy", "method": {"name": "r²SCAN", "program": "dft", "known_error": "On alloys and other crystals with few anions or none in our tests, it missed measured formation enthalpies by 0.05 eV per atom and volumes by 1.5% on average. Its competing phases and elements may have used any of our builds. Put on one zero, their energies agreed within 0.13 meV per atom in nine of ten, but about one magnetic run in fifty ended in another state."}, "notes": ["A learned potential took the relaxation's first steps, and DFT finished it. No distortion of lower symmetry was looked for, except any that an order of spins or orbitals brings, so the crystal may be unstable against one.", "The values with spin–orbit coupling rest on a further run, with no atom moved and the spins started along c. All the others leave it out.", "The hull is built from a list of measured and predicted phases of these elements, in the same method. Most of those were relaxed by a learned potential and then loosely by DFT, which in a few left the potential's cell as it was.", "In our tests the cohesive energies of 22 transition metals missed by 0.4 eV per atom on average, and a compound carries its elements' errors in proportion.", "The states at the Fermi level are averaged over about 0.1 eV.", "A label such as Pt1 counts that element's sites, in the structure's order.", "The formation energy is relative to fcc Ce, fcc Pt, fcc Al and diamond Si.", "Our list of phases has no other structure of this formula, so none was compared.", "r²SCAN leaves the 4f electron of trivalent Ce at the Fermi level, which can make an insulator a metal. A partly filled 4f shell has several states in r²SCAN, and a calculation can end in one that is up to 0.1 eV per atom above the lowest.", "r²SCAN can give a metal moments that are too large, or that the real one lacks, and can choose the wrong order.", "The moment on Ce is the spin alone, without the orbital moment, which opposes the spin and is usually larger."], "structure": {"origin_choice": 2, "cell": {"a": 4.254, "c": 10.161}, "sites": [["Ce", "2c", 0.25, 0.25, 0.2476], ["Pt", "2a", 0.75, 0.25, 0], ["Pt", "2c", 0.25, 0.25, 0.6391], ["Al", "2b", 0.75, 0.25, 0.5], ["Si", "2c", 0.25, 0.25, 0.8737]], "relaxed_in": "r²SCAN", "before_relaxation": {"source": "a calculated one from the Open Quantum Materials Database", "space_group": "P4/nmm", "origin_choice": 2, "cell": {"a": 4.313, "c": 10.185}, "sites": [["Ce", "2c", 0.25, 0.25, 0.2472], ["Pt", "2a", 0.75, 0.25, 0], ["Pt", "2c", 0.25, 0.25, 0.6367], ["Al", "2b", 0.75, 0.25, 0.5], ["Si", "2c", 0.25, 0.25, 0.8738]]}}, "values": {"formation_energy_eV_per_atom": -1.191, "energy_above_hull_meV_per_atom": 0, "cohesive_energy_eV_per_atom": 5.91, "band_gap_eV": 0.0, "states_at_fermi_level_per_eV_per_atom": 0.66, "unenhanced_sommerfeld_coefficient_mJ_per_K2_per_mol_of_atoms": 1.56, "density_g_per_cm3": 10.57, "volume_Å3_per_atom": 18.39, "magnetic_order": "antiferromagnetic", "kind_of_order_is_decided_in_this_method": true, "net_moment_μB_per_formula_unit": 0.0, "formation_energy_with_spin_orbit_eV_per_atom": -1.183, "band_gap_with_spin_orbit_eV": 0.0, "states_at_fermi_level_with_spin_orbit_per_eV_per_atom": 0.71, "dimensions_of_bonding": 3, "is_polar": false, "nearest_neighbours_Å": {"Pt–Si": 2.38, "Pt–Al": 2.55, "Ce–Pt": 3.22}, "neighbours": {"Ce": "8 Pt (4 at 3.22 and 4 at 3.29 Å), 4 Si at 3.25 Å and 4 Al at 3.33 Å [1 more Si at 3.80 Å]", "Pt1": "4 Si at 2.48 Å, 4 Pt at 3.01 Å and 4 Ce at 3.29 Å", "Pt2": "1 Si at 2.38 Å, 4 Al at 2.55 Å and 4 Ce at 3.22 Å", "Al": "4 Pt at 2.55 Å, 4 Al at 3.01 Å and 4 Ce at 3.33 Å [distorted cuboctahedron]", "Si": "5 Pt (1 at 2.38 and 4 at 2.48 Å) and 4 Ce at 3.25 Å [1 more Ce at 3.80 Å]"}, "shortest_distances_of_other_pairs_Å": {"Si–Si": 3.95}, "lowest_mixture_of_other_formulas": [{"formula": "Ce2Pt4AlSi3", "space_group": "P-4m2", "share_of_atoms": 0.5, "formation_energy_eV_per_atom": -1.188, "structure_is_from": "Alexandria"}, {"formula": "Ce2Pt4Al3Si", "space_group": "P-4m2", "share_of_atoms": 0.5, "formation_energy_eV_per_atom": -1.17, "structure_is_from": "Alexandria"}], "energy_above_that_mixture_meV_per_atom": -12}, "notes_on_the_results": {"notes": ["The relaxed crystal is itself among the listed phases, one from OQMD."]}, "run_times": {"relaxation_and_ground_state": ["The learned potential PET-MAD, first guess at the structure, which DFT may not use (10 atoms): 14 s on 4 vCPUs (AMD EPYC).", "r²SCAN single point, 4 runs (10 atoms): from 17 s (256 k-points, light settings) to 39 s (256 k-points, spin-polarised, light settings) on 4 vCPUs (Intel Xeon), summing to 1.7 min.", "r²SCAN single point, 9 runs (spin-polarised): from 12 s (10 atoms, 486 k-points) to 78 s (20 atoms, 256 k-points) on 16 vCPUs (Intel Xeon), summing to 4.3 min.", "r²SCAN relaxation, 3 runs (spin-polarised): from 22 s (10 atoms, 200 k-points, 6 steps) to 91 s (20 atoms, 256 k-points, 4 steps) on 16 vCPUs (Intel Xeon), summing to 3.1 min.", "r²SCAN single point with band energies (20 atoms, 256 k-points, bands at 205 k-points, spin-polarised): 3.6 min on 16 vCPUs (Intel Xeon).", "r²SCAN single point with density of states (20 atoms, 72 k-points, 576-point k-mesh for the density of states, spin-polarised): 70 s on 16 vCPUs (Intel Xeon).", "r²SCAN+SOC single point with density of states (20 atoms, 72 k-points, 576-point k-mesh for the density of states): 3.0 min on 16 vCPUs (Intel Xeon).", "Together these used 4.2 vCPU-hours."]}}